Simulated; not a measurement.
{"material": "Fm-3m VN(100) on I4₁/amd Sn(110)", "family": "joints between two conductors", "design": {"substrate": "Sn", "film": "VN", "fit": 1}, "method": "One abrupt interface between two stoichiometric slabs in vacuum, at 0 K, with the film strained to the substrate. Indices are on the axes of each space group's standard setting. Each crystal was relaxed beforehand in r²SCAN+rVV10 in VASP. The learned potential PET-MAD ranked its faces and endings, and with D3 chose the arrangement, and but for magnetic metals and some other magnets set the film's thinning and inner displacements and each slab's far face, which DFT holds as they are. r²SCAN+rVV10 in our DFT code (PAW, 480 eV, dipole correction) relaxed up to 6 Å on each side of the interface, and the same atoms of each slab alone, for up to three pairs of endings. The values are those of the pair with the highest work of separation less the cost of its two cuts, which is the potential's less what the bare slabs gain in DFT.", "check_against_measurements": {"summary": "The works were compared with published values for 30 pairs. The 6 pairs of solid elements, whose values rest on estimated surface energies, were 0.27 J/m² off (root mean square), but the 24 of a metal on a carbide, nitride or boride, mostly measured as liquid drops and then raised by 28% (the median by which the solid metals' calculated surface energies exceed their liquids' measured surface tensions), were 1.3 J/m² too high on average, and their differences hardly beat predicting none (1.15 against 1.26 J/m²). The work functions of 41 faces, nearly all of elements, were 0.31 eV off, and 0.11 eV too low on average. Works between other compounds, and the distance, are unchecked. About a fifth of the library was added after this comparison: most of its magnets, ordered alloys and semimetals, every crystal of over 24 atoms, and those with Pr, Nd or a noble gas.", "properties": {"work of separation": {"bar": "missed, with an error in a change of 1.18 J/m², against a bar of 0.45 and 1.44 for predicting no change", "least_change_taken_as_resolved": "1.45 J/m²"}, "contact potential": {"bar": "missed, with an error in a change of 0.41 eV, against a bar of 0.30 and 0.82 for predicting no change", "least_change_taken_as_resolved": "0.45 eV"}}}, "warnings": ["VN is taken to have no magnetic order, and so has no spin here, whether or not r²SCAN would give it a moment.", "Nothing tests how far the two crystals would react in time, or whether this interface could be grown. Other faces, endings or oxygen contents can give very different values."], "substrate": {"formula": "Sn", "space_group": "I4_1/amd", "lattice_lengths_A": [5.836, 5.836, 3.185], "face": "(110)", "cells_in_the_ending": 1, "outer_planes_before_relaxing": "Sn, Sn at 2.1 Å", "bare_work_function_eV": 4.56}, "film": {"formula": "VN", "space_group": "Fm-3m", "lattice_lengths_A": [4.099, 4.099, 4.099], "face": "(100)", "cells_in_the_ending": 1, "outer_planes_before_relaxing": "VN, VN at 2.0 Å", "on_the_relaxed_bare_face": "each element's outermost atom lies at a depth of 0.0 Å for N and 0.3 Å for V", "note": "The lattice lengths are the unstrained crystal's, and the bare levels the strained film's.", "bare_work_function_eV": 3.8}, "fit": "8 cells of VN(100) on 5 of Sn(110), with [010] along [1-10], in 65.7 Å² and 126 atoms; the film is strained by +0.7% and −2.9% in the plane and +0.9% along its normal", "values": {"work_of_separation_J_per_m2": 0.92, "shortest_distance_across_A": 2.84, "contact_potential_eV": -0.76}, "standard_errors": {}, "definitions": {"work_of_separation_J_per_m2": "The energy to part the interface into two relaxed slabs, with the film still strained.", "shortest_distance_across_A": "The shortest distance between an atom of the substrate and one of the film.", "contact_potential_eV": "The film's work function less the substrate's, on the bare faces that join."}, "search": ["the learned potential PET-MAD, with D3's dispersion, relaxed 32 placings, and has a work of separation of 0.98 J/m² for this one", "Sn ends, before relaxing and in one cell of its face, in Sn, Sn at 2.1 Å", "VN ends, before relaxing and in one cell of its face, in VN, VN at 2.0 Å"], "other_endings": [], "bonding": "shortest distance across 2.84 Å (N–Sn, the film's atom first); contacts within 1.17 times their covalent radii and 0.7 Å of both atoms' shortest: V–Sn 9.1 per nm² at 2.90–3.31 Å", "structure": {"cell_A": [[0.0, 8.254, 0.0], [-7.963, 4.127, 0.0], [0.0, 0.0, 38.4]], "symbols": "Sn Sn Sn Sn Sn Sn Sn Sn Sn Sn Sn Sn Sn Sn Sn Sn Sn Sn Sn Sn Sn Sn Sn Sn Sn Sn Sn Sn Sn Sn V N V N V N V N V N V N V N V N V N V N V N V N V N V N V N V N V N V N V N V N V N V N V N V N V N V N V N V N V N V N V N V N V N V N V N V N V N V N V N V N V N V N V N V N V N V N V N V N", "substrate_atoms": 30, "positions_from_the_learned_potential_A": [[-4.77, 8.26, 7.52], [-5.56, 10.32, 9.51], [-6.36, 8.26, 11.64], [-4.4, 10.19, 13.65], [-4.63, 8.06, 15.67], [-6.14, 9.7, 17.7], [-3.18, 4.13, 7.52], [-3.97, 6.2, 9.51], [-4.77, 4.13, 11.64], [-2.76, 6.08, 13.66], [-3.19, 3.99, 15.72], [-4.47, 6.0, 17.69], [-1.59, 8.26, 7.52], [-2.38, 2.07, 9.51], [-3.18, 8.26, 11.64], [-1.25, 1.88, 13.69], [-1.5, 8.09, 16.08], [-3.05, 1.9, 17.7], [-7.96, 8.26, 7.52], [-0.79, 6.2, 9.51], [-1.58, 4.13, 11.64], [-7.56, 10.23, 13.69], [-7.88, 8.04, 15.64], [-1.37, 5.56, 17.72], [-6.37, 4.13, 7.52], [-7.16, 6.2, 9.51], [-7.95, 4.13, 11.64], [-6.01, 6.01, 13.69], [-6.31, 3.95, 16.05], [-7.71, 6.06, 17.73], [-5.73, 10.69, 30.62], [-5.73, 4.51, 30.88], [-3.74, 2.44, 28.82], [-5.73, 10.69, 28.69], [-5.73, 10.7, 26.65], [-3.74, 2.44, 26.65], [-3.76, 2.6, 24.7], [-5.74, 10.65, 24.57], [-5.73, 10.59, 22.43], [-3.74, 2.51, 22.56], [-3.69, 2.35, 20.55], [-5.72, 10.77, 20.43], [-7.72, 4.5, 30.62], [-7.72, 6.57, 30.88], [-5.73, 4.5, 28.82], [-7.72, 4.5, 28.69], [-7.72, 4.51, 26.65], [-5.73, 4.51, 26.65], [-5.72, 4.39, 24.71], [-7.72, 4.59, 24.57], [-7.72, 4.64, 22.43], [-5.73, 4.47, 22.57], [-5.72, 4.6, 20.61], [-7.72, 4.47, 20.42], [-1.75, 2.44, 30.62], [-1.75, 4.51, 30.88], [-7.72, 6.57, 28.82], [-1.75, 2.44, 28.69], [-1.75, 2.44, 26.65], [-7.72, 6.57, 26.65], [-7.73, 6.73, 24.7], [-1.76, 2.39, 24.57], [-1.76, 2.34, 22.43], [-7.73, 6.64, 22.57], [-7.73, 6.44, 20.56], [-1.73, 2.48, 20.45], [-3.74, 4.5, 30.62], [-3.74, 6.57, 30.88], [-1.75, 4.5, 28.82], [-3.74, 4.5, 28.69], [-3.74, 4.51, 26.65], [-1.75, 4.51, 26.65], [-1.75, 4.39, 24.7], [-3.74, 4.59, 24.57], [-3.73, 4.64, 22.41], [-1.75, 4.46, 22.56], [-1.73, 4.68, 20.56], [-3.73, 4.49, 20.42], [-5.73, 6.57, 30.62], [-5.73, 8.63, 30.88], [-3.74, 6.57, 28.82], [-5.73, 6.57, 28.69], [-5.73, 6.57, 26.65], [-3.74, 6.57, 26.65], [-3.75, 6.73, 24.7], [-5.74, 6.52, 24.57], [-5.74, 6.47, 22.43], [-3.75, 6.64, 22.56], [-3.79, 6.48, 20.55], [-5.76, 6.61, 20.45], [-7.72, 8.63, 30.62], [-7.72, 10.7, 30.88], [-5.73, 8.63, 28.82], [-7.72, 8.63, 28.69], [-7.72, 8.63, 26.65], [-5.73, 8.63, 26.65], [-5.74, 8.52, 24.7], [-7.73, 8.72, 24.57], [-7.72, 8.77, 22.43], [-5.74, 8.59, 22.56], [-5.76, 8.8, 20.56], [-7.73, 8.64, 20.45], [-1.75, 6.57, 30.62], [-1.75, 8.63, 30.88], [-7.72, 10.69, 28.82], [-1.75, 6.57, 28.69], [-1.75, 6.57, 26.65], [-7.72, 10.7, 26.65], [-7.74, 10.86, 24.71], [-1.76, 6.52, 24.57], [-1.77, 6.47, 22.43], [-7.73, 10.77, 22.58], [-7.72, 10.65, 20.6], [-1.76, 6.65, 20.43], [-3.74, 8.63, 30.62], [-3.74, 2.44, 30.88], [-1.75, 8.63, 28.82], [-3.74, 8.63, 28.69], [-3.74, 8.63, 26.65], [-1.75, 8.63, 26.65], [-1.75, 8.52, 24.71], [-3.74, 8.72, 24.57], [-3.75, 8.77, 22.42], [-1.76, 8.59, 22.57], [-1.76, 8.72, 20.61], [-3.76, 8.61, 20.42]], "relaxed_positions_A": [[-4.77, 8.26, 7.52], [-5.56, 10.32, 9.51], [-6.36, 8.26, 11.64], [-3.97, 10.34, 13.66], [-4.66, 8.21, 15.64], [-5.78, 9.89, 17.83], [-3.18, 4.13, 7.52], [-3.97, 6.2, 9.51], [-4.77, 4.13, 11.64], [-2.35, 6.21, 13.69], [-3.15, 4.19, 15.81], [-4.09, 6.27, 17.78], [-1.59, 8.26, 7.52], [-2.38, 2.07, 9.51], [-3.18, 8.26, 11.64], [-0.83, 2.03, 13.67], [-1.49, 8.23, 15.95], [-2.6, 2.07, 17.78], [-7.96, 8.26, 7.52], [-0.79, 6.2, 9.51], [-1.58, 4.13, 11.64], [-7.16, 10.35, 13.68], [-7.86, 8.2, 15.71], [-0.95, 5.9, 17.8], [-6.37, 4.13, 7.52], [-7.16, 6.2, 9.51], [-7.95, 4.13, 11.64], [-5.64, 6.13, 13.69], [-6.31, 4.03, 16.02], [-7.28, 6.26, 17.81], [-5.53, 10.84, 30.74], [-5.52, 4.65, 31.0], [-3.53, 2.59, 28.94], [-5.52, 10.84, 28.81], [-5.52, 10.84, 26.77], [-3.53, 2.59, 26.77], [-3.6, 2.7, 24.79], [-5.58, 10.77, 24.69], [-5.56, 10.7, 22.54], [-3.53, 2.64, 22.66], [-3.44, 2.67, 20.68], [-5.5, 10.88, 20.48], [-7.52, 4.65, 30.74], [-7.51, 6.72, 31.0], [-5.52, 4.65, 28.94], [-7.51, 4.65, 28.81], [-7.52, 4.65, 26.77], [-5.52, 4.65, 26.77], [-5.4, 4.53, 24.8], [-7.47, 4.73, 24.69], [-7.55, 4.77, 22.56], [-5.53, 4.56, 22.65], [-5.45, 4.58, 20.72], [-7.49, 4.63, 20.46], [-1.54, 2.59, 30.74], [-1.54, 4.65, 31.0], [-7.51, 6.71, 28.94], [-1.54, 2.59, 28.81], [-1.54, 2.59, 26.77], [-7.52, 6.72, 26.77], [-7.42, 6.84, 24.8], [-1.53, 2.52, 24.72], [-1.5, 2.5, 22.59], [-7.48, 6.79, 22.7], [-7.52, 6.54, 20.69], [-1.49, 2.6, 20.56], [-3.53, 4.65, 30.74], [-3.53, 6.72, 31.0], [-1.54, 4.65, 28.94], [-3.53, 4.65, 28.81], [-3.53, 4.65, 26.77], [-1.54, 4.65, 26.77], [-1.55, 4.5, 24.81], [-3.48, 4.71, 24.66], [-3.53, 4.74, 22.5], [-1.52, 4.6, 22.65], [-1.52, 4.8, 20.67], [-3.49, 4.63, 20.41], [-5.53, 6.71, 30.74], [-5.52, 8.78, 31.0], [-3.53, 6.71, 28.94], [-5.52, 6.71, 28.81], [-5.52, 6.72, 26.77], [-3.53, 6.72, 26.77], [-3.44, 6.87, 24.8], [-5.45, 6.64, 24.72], [-5.47, 6.6, 22.61], [-3.51, 6.77, 22.67], [-3.55, 6.59, 20.66], [-5.53, 6.71, 20.61], [-7.52, 8.78, 30.74], [-7.51, 10.84, 31.0], [-5.52, 8.78, 28.94], [-7.51, 8.78, 28.81], [-7.52, 8.78, 26.77], [-5.52, 8.78, 26.77], [-5.63, 8.64, 24.81], [-7.56, 8.86, 24.69], [-7.46, 8.89, 22.58], [-5.51, 8.69, 22.71], [-5.55, 8.96, 20.71], [-7.51, 8.8, 20.58], [-1.54, 6.71, 30.74], [-1.54, 8.78, 31.0], [-7.51, 10.84, 28.94], [-1.54, 6.71, 28.81], [-1.54, 6.72, 26.77], [-7.52, 10.84, 26.77], [-7.6, 10.99, 24.81], [-1.54, 6.66, 24.67], [-1.55, 6.6, 22.5], [-7.53, 10.91, 22.64], [-7.56, 10.94, 20.68], [-1.57, 6.78, 20.44], [-3.53, 8.78, 30.74], [-3.53, 2.59, 31.0], [-1.54, 8.78, 28.94], [-3.53, 8.78, 28.81], [-3.53, 8.78, 26.77], [-1.54, 8.78, 26.77], [-1.52, 8.68, 24.8], [-3.56, 8.85, 24.72], [-3.57, 8.86, 22.58], [-1.57, 8.71, 22.68], [-1.54, 8.76, 20.74], [-3.55, 8.8, 20.58]], "largest_force_eV_per_A": 0.065}, "run_times": ["structure search with the learned potential PET-MAD and D3 (126 atoms): 202 s on 16 vCPUs (AMD EPYC).", "r²SCAN+rVV10 relaxation of a slab in our DFT code, 4 runs (30 to 126 atoms): 62 to 820 s each on 16 vCPUs (Intel Xeon).", "r²SCAN+rVV10 single point of a slab in our DFT code, 3 runs (30 to 126 atoms): 38 to 286 s each on 16 vCPUs (Intel Xeon)."]}